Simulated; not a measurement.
{"formula": "Sr2Fe2OS2F2", "space_group": "I4/mmm", "property": "band gap and magnetic moments under pressure", "method": {"name": "r²SCAN, from cells of slightly less and more volume with the shape and atoms relaxed, at 0 K", "program": "dft", "known_error": "In our tests of r²SCAN on nine mostly stiff crystals without moments, the gap's dE/d ln V was on average 1.0 eV from the measured one and its dE/dP 7 meV per GPa, though a soft crystal's error per GPa can be many times that, and those tests say nothing of a magnet's slopes."}, "notes": ["The remaining notes are on the crystal's structure and ground state.", "r²SCAN can choose the wrong magnetic order, or give one to a crystal that really has none."], "caution": "Some of these results are doubtful; see the notes after them.", "structure": {"cell": {"a": 4.013, "c": 18.081}, "sites": [["Sr", "4e", 0, 0, 0.1708], ["Fe", "4c", 0, 0.5, 0], ["O", "2a", 0, 0, 0], ["S", "4e", 0, 0, 0.4071], ["F", "4d", 0, 0.5, 0.25]], "relaxed_in": "r²SCAN", "starting_structure": "a measured one from the Crystallography Open Database"}, "values": {"gap_slope_with_pressure_meV_per_GPa": -5.7, "gap_slope_with_log_volume_eV": 0.44, "least_direct_gap_slope_with_log_volume_eV": 0.44, "log_moment_slope_with_log_volume": 0.11, "hydrostatic_bulk_modulus_GPa": 76.1}, "ground_state": {"method": "r²SCAN", "program": "dft", "energy_above_hull_meV_per_atom": 23, "band_gap_eV": 0.61, "magnetic_order": "antiferromagnetic"}, "notes_on_the_results": {"notes": ["With 2% less and more volume (steps of 0.02 in ln V), and the shape and atoms relaxed, in the same magnetic order, the pressure changes by +1.58 and −1.46 GPa, which is a bulk modulus of 76.1 GPa. Each 1% of volume changes a by 0.20% and c by 0.60%.", "The r²SCAN gap changes by −8 meV when squeezed and by +9 meV when stretched, so dE/d ln V is 0.44 eV and dE/dP is −5.7 meV per GPa.", "The gap stays direct, so the least direct gap has nearly the same slope.", "The integral of the spin density's size, which is 0.83 μB per atom, changes by −0.23% when squeezed and by +0.22% when stretched, so d ln m/d ln V is 0.11.", "A slope of under 1 eV in the volume is within the method's error, so even its sign is unsure.", "The remaining notes are on the crystal's structure and ground state.", "Without a U, the gap in r²SCAN of a compound with moments on an open d shell can be several times too narrow."]}, "run_times": {"this_property": ["r²SCAN relaxation in a fixed cell, 7 runs (36 atoms, 75 k-points, spin-polarised): from 37 s (2 steps) to 83 s (4 steps) on 16 vCPUs (AMD EPYC), summing to 7.3 min.", "r²SCAN single point with band energies, 3 runs (36 atoms, 75 k-points, bands at 53 k-points, spin-polarised): 54 to 66 s each on 16 vCPUs (AMD EPYC), summing to 3.0 min.", "Together these used 2.7 vCPU-hours."]}}